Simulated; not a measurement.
{"material": "amorphous Al₆₂B₃₂Mg₆ oxide", "nominal_atomic_percent": {"Al": 25.1, "B": 12.96, "Mg": 2.43, "O": 59.51}, "how_its_cells_were_made": "The learned potential PET-MAD-S 1.6 cooled 6 melts of about 100 atoms (starting temperature 3300 to 3600 K) at 90 to 99 K/ps, with its pressure corrected to DFT's, to 45% of their starting temperature, and then to 300 K in a few ps. VASP, in r²SCAN+rVV10 without spin, then relaxed each glass's atoms and volume at 0 K. Springs kept the hot anions from pairing. So fast a quench leaves more disorder than a real glass has, and the composition may really crystallise or unmix.", "cell": "Number 6 of 6. One cell's values scatter about the glass's.", "atoms_in_the_cell": {"Al": 25, "B": 13, "Mg": 2, "O": 59}, "structure": {"method": "A learned potential's quench, last relaxed in r²SCAN+rVV10 by our DFT code.", "cubic_cell_side_angstrom": 10.385, "positions_angstrom": {"Al": [[2.47, 2.1, 7.8], [3.92, 6.04, 3.03], [5.42, 1.91, 8.23], [1.38, 7.38, 6.85], [6.39, 3.34, 3.95], [1.3, 4.49, 8.5], [2.79, 6.83, 9.49], [0.34, 6.63, 0.36], [3.17, 3.0, 4.57], [2.46, 8.34, 4.11], [10.13, 3.9, 5.49], [9.9, 4.07, 2.31], [9.29, 8.74, 8.98], [5.39, 5.81, 5.62], [8.51, 1.22, 6.68], [2.45, 5.3, 5.69], [5.26, 6.39, 10.25], [2.93, 8.63, 1.17], [3.39, 0.19, 6.24], [4.14, 1.18, 2.6], [7.02, 7.33, 7.74], [5.43, 8.44, 4.89], [7.99, 9.52, 4.38], [9.61, 2.68, 8.62], [1.8, 9.61, 8.86]], "B": [[6.16, 9.3, 2.33], [7.66, 0.72, 9.6], [1.47, 10.19, 2.85], [8.67, 2.19, 0.82], [6.8, 8.72, 10.19], [6.06, 0.41, 6.34], [4.2, 4.51, 7.96], [8.34, 1.58, 3.21], [1.43, 2.07, 2.5], [3.58, 0.97, 10.22], [8.89, 5.25, 7.54], [9.17, 8.68, 6.24], [6.08, 4.87, 1.5]], "Mg": [[8.35, 5.98, 4.66], [8.5, 5.27, 10.07]], "O": [[2.15, 0.26, 7.47], [6.63, 4.81, 4.95], [4.07, 5.17, 6.55], [4.0, 7.59, 0.18], [1.5, 3.79, 5.35], [8.88, 2.48, 2.18], [8.31, 8.45, 7.46], [7.72, 2.23, 4.22], [1.04, 9.35, 3.8], [8.15, 1.02, 0.51], [9.02, 3.16, 10.31], [0.17, 9.81, 9.23], [8.46, 0.26, 3.13], [7.77, 9.53, 9.65], [9.39, 7.16, 9.73], [4.22, 5.71, 8.95], [9.53, 4.51, 3.94], [5.96, 7.35, 6.36], [2.81, 9.95, 2.42], [8.61, 1.2, 8.49], [5.3, 3.64, 7.99], [4.85, 2.43, 3.87], [0.79, 0.87, 2.29], [6.66, 5.35, 0.33], [0.08, 8.41, 6.66], [2.57, 1.94, 3.3], [9.77, 5.5, 1.31], [9.69, 4.58, 8.46], [1.53, 5.6, 9.85], [9.29, 5.33, 6.26], [2.34, 8.0, 8.21], [2.97, 10.08, 10.18], [0.96, 2.67, 8.6], [1.03, 3.27, 2.11], [7.72, 5.74, 8.02], [6.64, 4.03, 2.34], [9.5, 2.65, 6.61], [2.93, 3.85, 8.11], [6.4, 9.89, 5.39], [3.73, 9.27, 5.06], [3.21, 1.96, 6.05], [2.14, 7.05, 5.27], [3.76, 1.61, 8.99], [4.93, 0.27, 7.09], [6.37, 8.74, 1.07], [2.94, 7.44, 2.65], [6.66, 8.57, 3.41], [3.37, 4.76, 4.1], [1.51, 7.91, 0.43], [3.92, 1.63, 0.94], [6.76, 1.52, 6.68], [8.95, 10.14, 5.83], [4.88, 6.85, 4.26], [4.83, 5.52, 1.62], [6.35, 7.67, 9.37], [8.62, 7.97, 5.06], [1.41, 5.67, 7.16], [5.4, 10.36, 2.56], [6.35, 1.08, 9.39]]}}, "density": {"method": "The volume that VASP's r²SCAN+rVV10 gave after the learned potential's quench.", "known_error": "It was 4% from the measured density (root mean square) in 45 oxide glasses and dense films.", "g_per_cm3": 2.68}, "thermal_conductivity": {"method": "Calculated by the harmonic theory of Allen and Feldman, in r²SCAN+rVV10 without spin, by our plane-wave PAW DFT code. That relaxed the cell's atoms again at its volume, to 0.003 eV/Å, and found its force constants by perturbation theory, at 500 eV and Γ. They were interpolated to 4×4×4 wavevectors, with the long-ranged forces of the Born charges. A mode's diffusivity sums its couplings to the others by the heat flux, and we gave that sum's delta function a Gaussian's standard deviation of 1.7 meV, which is four spacings of the lower half of the modes. The modes have Bose–Einstein statistics, and the structure is frozen at every temperature. Anharmonicity, the long free paths of sound waves, any electrons' heat and a film's interfaces are left out.", "known_error": "It usually reads low, and it failed its check on films. For about 55 bulk oxide glasses at room temperature, it gave a median 0.8 of the measured value, and 0.65 to 1.1 for eight in ten. About a quarter of those were measured as diffusivities, which we multiplied by our own heat capacities. For 19 oxide and nitride films the median was 0.8 too, but that range was 0.5 to 1.6, and it predicted the changes between one laboratory's films no better than assuming none. In–Zn and In–Ga–Zn oxides read 0.45 to 0.75, and no oxide of Hf or Zr could be checked. Other temperatures are nearly unchecked, and the cold values can be much lower still, as Si₃N₄'s was at 100 K.", "at_300_k_w_per_m_k": 1.11, "along_x_y_and_z_at_300_k_w_per_m_k": [0.98, 1.18, 1.17], "by_temperature_w_per_m_k": {"100 K": 0.461, "150 K": 0.701, "200 K": 0.88, "250 K": 1.01, "300 K": 1.11, "400 K": 1.24, "500 K": 1.32, "600 K": 1.37}}, "dielectric_response": {"method": "Perturbation theory in r²SCAN+rVV10 by our DFT code, on a shifted 2×2×2 mesh, with the ions' part from the harmonic modes at Γ. One soft mode can dominate that part in a cell.", "known_error": "These weren't themselves checked against measurements. In 356 oxide cells both constants were a median 2% above those of a method in VASP, whose static constant erred by about 25% against measured oxides. That one was 1.6 to 1.8 times too high for five of nine films with much La or Zr, and only 0.4 to 0.6 of the four highest measured constants, those of Nb₂O₅, SrTa₂O₆, LaLuO₃ and a bismuth borate.", "electronic_dielectric_constant": 2.55, "static_dielectric_constant": 6.13, "mean_born_charges_e": {"Al": 2.71, "B": 2.21, "Mg": 2.07, "O": -1.71}}, "run_times": ["r²SCAN+rVV10 relaxation, perturbation theory with a field and Allen–Feldman sums in our DFT code (99 atoms): 334 s on 16 vCPUs (AMD EPYC)."]}